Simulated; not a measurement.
{"formula": "CdSiP2", "space_group": "I-42d", "property": "the optical frequencies, with the atoms that move in each", "method": {"name": "lattice dynamics at Γ, starting from the crystal as relaxed in LDA", "program": "our DFT code", "run_in": "LDA", "as_run": ["Our DFT code calculated the vibrations at Γ by perturbation theory in LDA, for the relaxed crystal."], "in_general": "The harmonic frequencies at the zone centre of the primitive cell are calculated in the ground state's own method and magnetic order, for a metal or an insulator. They leave out the longitudinal shift, anharmonicity and the rest of the zone, so they can't show that a crystal is stable. Against 15 or more crystals' measurements, r²SCAN's and HSE06's highest frequency was typically 2 or 3% off, more if soft. Our DFT code gives the force constants, or VASP the forces on displaced atoms, from which our own scripts take them. The scripts impose the crystal's symmetry and the acoustic sum rule, and find the modes."}, "notes": ["Our DFT code calculated the vibrations at Γ by perturbation theory in LDA, for the relaxed crystal."], "structure": {"cell": {"a": 5.587, "c": 10.457}, "sites": [["Cd", "4a", 0, 0, 0], ["Si", "4b", 0, 0, 0.5], ["P", "8d", 0.2909, 0.25, 0.125]], "relaxed_in": "LDA", "starting_structure": "a calculated one from the Open Quantum Materials Database"}, "values": {"lowest_optical_vibration_at_Γ_in_cm⁻¹": 66, "highest_vibration_at_Γ_without_the_longitudinal_shift_in_cm⁻¹": 482}, "notes_on_the_results": {"notes": ["Optical vibrations at Γ in cm⁻¹, each with the element that has the largest share of its kinetic energy: 66 (×2, 81% Cd), 89 (91% Cd), 110 (35% Cd), 154 (×2, 35% P), 244 (×2, 47% P), 292 (×2, 85% P), 302 (85% P), 302 (100% P), 307 (59% P), 326 (100% P), 378 (100% P), 449 (65% Si), 449 (×2, 61% Si), 481 (×2, 53% Si), 482 (54% P). In a polar crystal these are the transverse frequencies.", "Each element's frequency in cm⁻¹, if one of its atoms moved in every primitive cell, all in step, with the other atoms held, as a root mean square over sites and directions: Cd 127, Si 371 and P 325. The root mean square of all the frequencies at Γ, with the three acoustic ones as zero, is 302 cm⁻¹."]}, "run_times": {"this_calculation": ["Our DFT code, LDA DFPT Γ-point phonons with their ground state (8 atoms, 147 k-points): 18 s on 16 vCPUs (AMD EPYC)."]}}